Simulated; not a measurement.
{"formula": "YZrZn", "space_group": "Cmcm", "property": "electric field gradients and quadrupole couplings", "method": {"name": "r²SCAN", "program": "dft", "known_error": "In our tests on 74 crystals, 83 quadrupole couplings of various elements lay typically 10% from the measured ones, and within 25% four times in five, though small ones can be far off."}, "notes": ["The gradients are for atoms at rest. Vzz is the tensor's principal value of largest size. A coupling is the size of eQVzz/h, for the isotope's tabulated quadrupole moment Q (Stone, IAEA, INDC(NDS)-0833, 2021)."], "caution": "Some of these results are doubtful; see the notes after them.", "values": {"sites": {"Y": {"Vzz_1e21_V_per_m2": -3.85, "asymmetry": 0.97}, "Zr": {"Vzz_1e21_V_per_m2": 6.68, "asymmetry": 0.63, "isotope": "91Zr", "quadrupole_coupling_size_MHz": 28.4, "highest_NQR_line_MHz": 8.0}, "Zn": {"Vzz_1e21_V_per_m2": -0.88, "asymmetry": 0.43, "Vzz_axis": "along b", "isotope": "67Zn", "quadrupole_coupling_size_MHz": 2.59, "highest_NQR_line_MHz": 0.751}}}, "structure": {"cell": {"a": 3.397, "b": 16.008, "c": 5.01}, "sites": [["Y", "4c", 0, 0.0844, 0.25], ["Zr", "4c", 0, 0.7763, 0.25], ["Zn", "4c", 0, 0.4285, 0.25]], "relaxed_in": "r²SCAN", "starting_structure": "a calculated one from the Alexandria database"}, "ground_state": {"method": "r²SCAN", "program": "dft", "energy_above_hull_meV_per_atom": 47, "magnetic_order": "none"}, "notes_on_the_results": {"notes": ["At Y and Zr, a coarser mesh of k-points may change the gradient by up to a quarter, or by 0.04 × 10²¹ V/m² where it is small.", "Where the asymmetry is near 1, Vzz's sign and axis say little."]}, "run_times": {"this_property": ["r²SCAN single point with electric field gradients, 2 runs (6 atoms): 11 s (1,440 k-points) and 15 s (2,750 k-points) on 16 vCPUs (AMD EPYC)."]}}